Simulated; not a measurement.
{"formula": "NiTa3S6", "space_group": "P6_322", "property": "magnetic ground state among collinear orders", "method": {"name": "r²SCAN", "program": "dft", "known_error": "On metals of V to Ni other than oxides and halides in our tests, it told rightly whether a magnet has a net moment or is an antiferromagnet in 82 of 96, made strong magnets' net moments 14% too large on average, and gave moments to 13 of 22 that have no magnetic order. Its competing phases and elements may have used one too. Put on one zero, their energies agreed within 0.13 meV per atom in nine of ten, but about one magnetic run in fifty ended in another state."}, "notes": ["The moments are spins alone, and a site's is that within a sphere whose radius is about 0.4 of its atom's shortest bond.", "The values with spin–orbit coupling rest on a further run, with no atom moved and the spins started along c. All the others leave it out.", "Without a U, r²SCAN can turn an insulating sulfide or selenide with moments into a metal, as r²SCAN did GaV₄S₈ in our tests, though most such metals had no gap in HSE06 either.", "r²SCAN can give a metal moments that are too large, or that the real one lacks, and can choose the wrong order."], "caution": "Some of these results are doubtful; see the notes after them.", "structure": {"cell": {"a": 5.768, "c": 12.02}, "sites": [["Ni", "2c", "1/3", "2/3", 0.25], ["Ta", "2a", 0, 0, 0], ["Ta", "4f", "1/3", "2/3", 0.5028], ["S", "12i", -0.0005, 0.3324, 0.8703]], "relaxed_in": "r²SCAN", "starting_structure": "a calculated one from the Materials Cloud three-dimensional crystals database, as copied in the data set Massive Atomic Diversity"}, "values": {"magnetic_order": "antiferromagnetic", "kind_of_order_is_decided_in_this_method": true, "net_moment_μB_per_formula_unit": 0.0, "site_moments_μB": {"Ni": [1.19, -1.19], "S": [0.04, -0.04]}, "with_spin_orbit": {"sizes_of_spin_moments_μB": {"Ni": 1.18}}, "without_it_on_the_same_k_points": {"sizes_of_spin_moments_μB": {"Ni": 1.19}}, "list_of_orders": [{"order": "the ground state's order (spins opposed in none of the Ni–Ni pairs at 5.77 Å and all at 6.87 Å)", "energy_meV_per_magnetic_atom": -11.8}, {"order": "spins opposed in none of the Ni–Ni pairs at 5.77 Å and half at 6.87 Å", "energy_meV_per_magnetic_atom": -6.9}, {"order": "spins opposed in 2/3 of the Ni–Ni pairs at 5.77 Å and 1/3 at 6.87 Å", "energy_meV_per_magnetic_atom": -0.9}, {"order": "parallel spins", "energy_meV_per_magnetic_atom": 0}]}, "ground_state": {"method": "r²SCAN", "program": "dft", "energy_above_hull_meV_per_atom": 0}, "notes_on_the_results": {"notes": ["By their coarse meshes of k-points, the list's energies can be several meV off.", "Spins are parallel out to 5.77 Å, and opposed in all of the Ni–Ni pairs at 6.87 Å and in all at 8.97 Å. The spins form alternating (001) layers, 6.0 Å apart.", "This is the lowest state found from nine collinear starts. The list's distances and energies, per Ni, are from rougher runs with fewer k-points, on the structure relaxed from parallel spins. With the full k-points, and relaxed only where that promised a gain, this state lies 14.0 meV per Ni below parallel spins. Relaxing this order promised next to no gain, so its structure is the one to which the parallel start relaxed. The list leaves out further states, from +6.9 up."]}}